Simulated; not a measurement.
{"formula": "Sr6Pd3Zn", "space_group": "P2_1/m", "property": "relaxed structure and formation energy", "method": {"name": "r²SCAN", "program": "dft", "known_error": "On alloys and other crystals with few anions or none in our tests, it missed measured formation enthalpies by 0.05 eV per atom and volumes by 1.5% on average. Its competing phases and elements may have used any of our builds. Put on one zero, their energies agreed within 0.13 meV per atom in nine of ten, but about one magnetic run in fifty ended in another state."}, "notes": ["A learned potential took the relaxation's first steps, and DFT finished it. No distortion of lower symmetry was looked for, except any that an order of spins or orbitals brings, so the crystal may be unstable against one.", "The hull is built from a list of measured and predicted phases of these elements, in the same method. Most of those were relaxed by a learned potential and then loosely by DFT, which in a few left the potential's cell as it was.", "In our tests the cohesive energies of 22 transition metals missed by 0.4 eV per atom on average, and a compound carries its elements' errors in proportion.", "The states at the Fermi level are averaged over about 0.1 eV.", "A label such as Sr1 counts that element's sites, in the structure's order.", "The formation energy is relative to fcc Sr (ferromagnetic in r²SCAN, unlike the real metal; the moments lower that metal by about 8 meV per Sr atom), fcc Pd (ferromagnetic in r²SCAN, unlike the real metal; the moments lower that metal by about 10 meV per Pd atom) and hcp Zn.", "Our list of phases has no other structure of this formula, so none was compared."], "values": {"formation_energy_eV_per_atom": -0.394, "energy_above_hull_meV_per_atom": 68, "cohesive_energy_eV_per_atom": 2.85, "band_gap_eV": 0.0, "states_at_fermi_level_per_eV_per_atom": 0.51, "unenhanced_sommerfeld_coefficient_mJ_per_K2_per_mol_of_atoms": 1.2, "density_g_per_cm3": 4.35, "volume_Å3_per_atom": 34.78, "magnetic_order": "none", "dimensions_of_bonding": 3, "is_polar": false, "nearest_neighbours_Å": {"Pd–Zn": 2.59, "Pd–Pd": 2.85, "Sr–Pd": 3.0}, "neighbours": {"Sr1": "3 Pd (1 at 3.01 and 2 at 3.05 Å)", "Sr2": "3 Pd (1 at 3.00 and 2 at 3.18 Å), 2 Zn at 3.19 Å and 5 Sr at 3.89 to 4.03 Å", "Sr3": "5 Pd (2 at 3.13, 2 at 3.20 and 1 at 3.34 Å), 2 Zn at 3.29 Å and 6 Sr at 3.93 to 4.06 Å", "Sr4": "3 Pd (2 at 3.02 and 1 at 3.19 Å) and 1 Zn at 3.37 Å", "Sr5": "2 Pd at 3.04 Å (92° apart) and 2 Zn at 3.51 Å", "Sr6": "4 Pd (2 at 3.27, 1 at 3.64 and 1 at 3.65 Å) and 5 Sr (1 at 3.89, 2 at 3.99 and 2 at 4.22 Å)", "Pd1": "6 Sr at 3.00 to 3.05 Å [octahedron, angles 83 to 100°]", "Pd2": "2 Pd at 2.85 Å and 7 Sr at 3.02 to 3.65 Å", "Pd3": "1 Zn at 2.59 Å and 7 Sr at 3.18 to 3.64 Å", "Zn": "1 Pd at 2.59 Å and 7 Sr at 3.19 to 3.51 Å"}, "lowest_mixture_of_other_formulas": [{"formula": "Sr7Pd3", "space_group": "Pnma", "share_of_atoms": 0.4, "formation_energy_eV_per_atom": -0.425, "structure_is_by_analogy": true}, {"formula": "Sr2PdZn", "space_group": "Amm2", "share_of_atoms": 0.4, "formation_energy_eV_per_atom": -0.461, "structure_is_from": "our own calculations"}, {"formula": "Sr3Pd2", "space_group": "R-3", "share_of_atoms": 0.2, "formation_energy_eV_per_atom": -0.538, "structure_is_by_analogy": true}], "energy_above_that_mixture_meV_per_atom": 68}, "structure": {"cell": {"a": 11.066, "b": 4.379, "c": 15.32, "beta": 110.46}, "sites": [["Sr", "2e", 0.0135, 0.25, 0.1134], ["Sr", "2e", 0.2458, 0.25, 0.819], ["Sr", "2e", 0.3314, 0.25, 0.5908], ["Sr", "2e", 0.3507, 0.25, 0.3313], ["Sr", "2e", 0.6344, 0.25, 0.917], ["Sr", "2e", 0.9392, 0.25, 0.5948], ["Pd", "2e", 0.1735, 0.25, 0.9901], ["Pd", "2e", 0.5879, 0.25, 0.5239], ["Pd", "2e", 0.8272, 0.25, 0.3415], ["Zn", "2e", 0.5852, 0.25, 0.2382]], "relaxed_in": "r²SCAN", "before_relaxation": {"source": "a calculated one from the Alexandria database", "space_group": "P2_1/m", "cell": {"a": 11.198, "b": 4.447, "c": 15, "beta": 110.68}, "sites": [["Sr", "2e", 0.0067, 0.25, 0.115], ["Sr", "2e", 0.2479, 0.25, 0.821], ["Sr", "2e", 0.3325, 0.25, 0.5916], ["Sr", "2e", 0.3499, 0.25, 0.3273], ["Sr", "2e", 0.6322, 0.25, 0.9165], ["Sr", "2e", 0.9375, 0.25, 0.5934], ["Pd", "2e", 0.1755, 0.25, 0.9965], ["Pd", "2e", 0.5886, 0.25, 0.5248], ["Pd", "2e", 0.8316, 0.25, 0.3426], ["Zn", "2e", 0.584, 0.25, 0.2347]]}}, "notes_on_the_results": {"notes": ["No lower state came from starting with parallel spins."]}, "run_times": {"relaxation_and_ground_state": ["The learned potential PET-MAD, first guess at the structure, which DFT may not use (20 atoms): 19 s on 4 vCPUs (AMD EPYC).", "r²SCAN single point (20 atoms, 16 k-points, spin-polarised): 2.0 min on 4 vCPUs (Intel Xeon).", "r²SCAN single point, 4 runs (20 atoms): from 9 s (48 k-points, light settings) to 73 s (48 k-points, spin-polarised, light settings) on 16 vCPUs (Intel Xeon), summing to 3.1 min.", "r²SCAN relaxation (20 atoms, 60 k-points, 5 steps): 43 s on 16 vCPUs (Intel Xeon).", "r²SCAN single point with band energies (20 atoms, 72 k-points, bands at 117 k-points): 74 s on 16 vCPUs (Intel Xeon).", "Together these used 91 vCPU-minutes."]}}